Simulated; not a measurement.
{"property": "core-level binding energies and their shifts (XPS)", "surface": "hydroxylated rutile SnO₂(110), with 4.7 terminal OH and 4.7 bridging OH per nm²", "species": "What this step leaves on the surface.", "step": "Co-reactant's ligand exchange, on hydroxylated rutile SnO₂(110), with 4.7 terminal OH and 4.7 bridging OH per nm²: first ZnEt₂ binds at O–H and loses Et as C₂H₆; and in this step H₂O replaces the grafted group's Et with OH, releasing C₂H₆", "equation": "O–ZnEt* + H₂O → O–Zn(OH)* + C₂H₆", "notation": "A star marks what is bound to the surface. The atoms before a grafted atom count the surface's hydrogens that its ligands have taken, and it may be bonded to more. Et is ethyl.", "molecules": ["ZnEt₂, diethylzinc (DEZ)", "H₂O, water", "C₂H₆, ethane"], "structure_from": "r²SCAN+rVV10 in our DFT code relaxed it, after a search with a learned potential. Nothing here shows that the step occurs, and the product may have lower forms.", "series": ["Core levels after a step on several surfaces: first ZnEt₂ binds at X–H and loses Et as C₂H₆; and in this step H₂O replaces the grafted group's Et with OH, releasing C₂H₆, changing the surface", "Core levels after a step on hydroxylated rutile SnO₂(110), with 4.7 terminal OH and 4.7 bridging OH per nm²: first ZnL₂ binds at O–H and loses L as HL; and in this step H₂O replaces the grafted group's L with OH, releasing HL, changing the ligand L"], "slab": "The slab was cut from the bulk crystal, with 4 trilayers, of which the lowest 2 are held. Water was split on it, at places that were sought with the learned potential PET-MAD and ranked in r²SCAN+rVV10. Its back has the same ending, which is held too. Here its cell has 109 O, 48 Sn, 24 H and Zn in all, on 1.29 nm², which makes 0.78 of the added species per nm². Binding on this face changes with the number of layers. On the bare slab, split water is bound about 0.1 eV (6%) more weakly than with five or six.", "definition": "A binding energy is the energy that takes one electron out of that atom's core shell, with the other electrons relaxed and the nuclei held, as in the main line of an X-ray photoelectron spectrum (XPS). It counts from the clean face's vacuum level, with the substrate's own lines held where they are on the clean face, as spectra are aligned in practice. A measured spectrum counts from the sample's Fermi level, and so lies several eV lower, so it's the distances between the lines here, the substrate's included, that compare with one. A shift is this line less the other, so that a positive one is a higher binding energy. Its initial-state part is the change in the depth of the shell's Kohn–Sham level without a hole, and its final-state part is the rest, which is negative where the hole is better screened. Satellites, multiplets and vibrations are left out.", "method": "Plane-wave PAW DFT in VASP 6.6.1, in r²SCAN, HSE06 and PBEsol, all on that one structure, with a cutoff of 450 eV, real-space projectors, Gaussian smearing of 0.05 eV, the Γ point, and the Coulomb kernel cut off across the vacuum. The PAW files are O, Sn_d, H and Zn. Each energy is the difference of two self-consistent total energies, with and without the hole (ΔSCF). The hole is spherical and has no spin, and the rest of the core is frozen. The runs have no spin. The electron leaves the slab. Our own classical correction turns the thin slab, with a hole in every cell, into a thick solid with one hole. It treats the hole as a charge in a layered dielectric (after Komsa and Pasquarello, Phys. Rev. Lett. 110, 095505, 2013), whose permittivity is the slab's own answer to a field in r²SCAN. With a hole the bands' fillings are held, with few or no empty bands, so VASP's warnings of too few bands and of their order are expected. The energy is minimised until a step gains under 3 meV, or for at most 16 steps (twice, if those still gain over 30), in PBEsol from the ground state's orbitals, and then in each other functional from the last one's. That aims at the state which grows out of the ground state, though where the hole pulls an empty level down, electrons can drift into it. Charges are Bader's, from critic2, and count the hole's own. They're only a rough guide to a shift, since a hole makes its atom's basin swell, and the border between two atoms of one element moves easily. So a species' gain of Bader electrons overstates what the hole draws from the slab, most of all where its atom is bonded to the surface. A bond here is a distance within about 0.4 Å of the sum of two covalent radii.", "scale": "The calculation gives only differences, so each functional is made to match one measured line of each element, which no shift depends on: Zn 2p3/2 at 1021.8 eV from the Fermi level in zinc (as given by the X-Ray Data Booklet), with HSE06 made to match r²SCAN on ZnMe2 gas instead; O 1s at 539.9 eV in H2O gas (as given by Ozaki et al., 2016); Sn 3d5/2 at 484.9 eV from the Fermi level in white tin (as given by the X-Ray Data Booklet), with HSE06 made to match r²SCAN on SnMe4 gas instead. ", "known_errors": "Our lab check was on OH, water and small molecules on oxides, half of them on TiO₂. r²SCAN missed 14 measured shifts between two lines of one element in one sample by 0.30 eV on average, or 11% of their mean size (HSE06 by 0.31 eV and PBEsol by 0.29 eV), and by 1.1 at most, and had the right sign in 14 of the 14 of 0.2 eV or more. It missed 4 distances between lines of unlike elements by 0.34 eV on average, or 0.16% (HSE06 by 0.26 eV and PBEsol by 0.53 eV), and by 0.5 at most. That met our own marks. It had no case like this one, with such a species on this sort of substrate, so these values' errors may be larger. The scale of Zn and Sn is set in a metallic crystal, and carries over to other materials less well. On such scales r²SCAN's binding energies of gases were off from measurements by -0.1 to +0.1 eV for Sn, -1.2 to -0.3 eV for Ti, -1.1 to -0.3 eV for Cr, +0.3 to +0.4 eV for Fe and +0.2 to +0.9 eV for Co (at most 0.3%), and no other element was tested. A distance between such a line and another element's has that error too, and shifts between like compounds should be surer. On the molecules by which we chose the PAW files, r²SCAN's shifts differed on average from those of all-electron PySCF, whose whole core relaxes, by 0.14 eV for Zn (6%; 3 molecules; 0.29 eV in the final-state part alone), 0.03 eV for O (2%; 8 molecules; 0.05 eV in the final-state part alone) and 0.03 eV for Sn (1%; 5 molecules; 0.17 eV in the final-state part alone). In tests on a few insulators and semiconductors, a line moved by 0.03 eV on average and 0.16 at most with the holes twice as far apart, at the same coverage (21 holes, in PBEsol); by 0.03 eV on average and 0.10 at most with a thicker slab (9 holes, in PBEsol); by 0.01 eV on average and 0.08 at most with a finer k-mesh (15 holes, in PBEsol); by 0.03 eV on average and 0.13 at most with a cutoff of 600 eV and exact projectors (9 holes, in r²SCAN). Between our thin slabs of one compound, the distance of the substrate's own lines from each other varies by up to about 0.4 eV (0.7 in SrTiO₃). No shift of a surface species from a free molecule was checked against measurements, and such a one also has the error of the face's vacuum level. The lines are for this coverage, and include the field of the species in the other cells. In three PBEsol tests outside metals, a quarter of the coverage moved a line by 0.14 to 0.37 eV, or 14 to 27% of the species' change to the vacuum level. A line also depends on its structure: bonds 0.02 Å shorter moved one molecule's Hf 4f by 0.22 eV.", "doubts_on_the_structure": ["Each line's atom is described by its bonds in the structure that was used."], "substrate": {"about": "Its own lines are of a hole on one atom near the clean slab's middle, which is only 7 Å under its outermost atoms, moved by their initial-state shifts to the mean of that element's atoms there.", "binding_energy_eV": {"Sn 3d5/2": {"r²SCAN": 492.1, "HSE06": 492.29, "PBEsol": 491.76}, "O 1s": {"r²SCAN": 536.0, "HSE06": 536.03, "PBEsol": 535.94}}, "electronic_permittivity_in_the_slab's_middle_in_r²SCAN": 3.9, "change_of_the_vacuum_level_from_the_clean_face's_in_r²SCAN_eV": 0.14}, "lines": [{"line": "Zn 2p3/2", "atom": "Zn1", "which_is": "Zn in HOZn, bonded to O, and to 2 O of the surface", "atoms_like_it_with_itself": 1, "bond_lengths_ang": {"O": [1.8], "surface O": [1.9, 1.96]}, "height_over_the_clean_face's_outermost_heavy_atom_ang": 0.6, "binding_energy_eV": {"r²SCAN": 1027.47, "HSE06": 1027.62, "PBEsol": 1027.32}, "shifts": [{"from": "free ZnEt2's Zn bonded to 2 C", "eV": {"r²SCAN": -0.94, "HSE06": -0.79, "PBEsol": -1.05}, "initial-state_part_in_r²SCAN_eV": -0.38, "final-state_part_in_r²SCAN_eV": -0.56}], "in_r²SCAN": {"bader_charge_without_and_with_the_hole_e": [1.26, 1.87], "species'_gain_of_bader_electrons_with_the_hole": 0.28, "correction_for_the_hole's_images_already_included_eV": 3.15}}, {"line": "O 1s", "atom": "O2", "which_is": "O in HOZn, bonded to H and Zn", "atoms_like_it_with_itself": 1, "bond_lengths_ang": {"H": [0.96], "Zn": [1.8]}, "hydrogen_bonds": ["accepted from O, 2.13 Å from the H"], "height_over_the_clean_face's_outermost_heavy_atom_ang": 2.0, "binding_energy_eV": {"r²SCAN": 536.28, "HSE06": 536.23, "PBEsol": 536.34}, "shifts": [{"from": "the substrate's own line", "eV": {"r²SCAN": 0.28, "HSE06": 0.19, "PBEsol": 0.39}, "initial-state_part_in_r²SCAN_eV": -1.2, "final-state_part_in_r²SCAN_eV": 1.48}, {"from": "free H2O's O bonded to 2 H", "eV": {"r²SCAN": -3.62, "HSE06": -3.67, "PBEsol": -3.57}, "initial-state_part_in_r²SCAN_eV": -0.74, "final-state_part_in_r²SCAN_eV": -2.88}], "in_r²SCAN": {"bader_charge_without_and_with_the_hole_e": [-1.23, -0.76], "species'_gain_of_bader_electrons_with_the_hole": 0.21, "correction_for_the_hole's_images_already_included_eV": 3.38}}, {"line": "O 1s", "atom": "O3", "which_is": "surface O bonded to H and Sn, and to Zn of the species", "atoms_like_it_with_itself": 1, "bond_lengths_ang": {"H": [0.98], "Sn": [2.06], "species Zn": [1.96]}, "hydrogen_bonds": ["donated to O, 1.99 Å from the H"], "height_over_the_clean_face's_outermost_heavy_atom_ang": 0.1, "binding_energy_eV": {"r²SCAN": 537.12, "HSE06": 537.13, "PBEsol": 537.02}, "shifts": [{"from": "the substrate's own line", "eV": {"r²SCAN": 1.12, "HSE06": 1.09, "PBEsol": 1.08}, "initial-state_part_in_r²SCAN_eV": 0.09, "final-state_part_in_r²SCAN_eV": 1.03}], "in_r²SCAN": {"bader_charge_without_and_with_the_hole_e": [-1.27, -0.8], "correction_for_the_hole's_images_already_included_eV": 3.04}}, {"line": "O 1s", "atom": "O4", "which_is": "surface O bonded to 2 Sn, and to Zn of the species", "atoms_like_it_with_itself": 1, "bond_lengths_ang": {"Sn": [2.06, 2.06], "species Zn": [1.9]}, "height_over_the_clean_face's_outermost_heavy_atom_ang": -0.7, "binding_energy_eV": {"r²SCAN": 536.14, "HSE06": 536.17, "PBEsol": 536.14}, "shifts": [{"from": "the substrate's own line", "eV": {"r²SCAN": 0.14, "HSE06": 0.13, "PBEsol": 0.2}, "initial-state_part_in_r²SCAN_eV": 0.0, "final-state_part_in_r²SCAN_eV": 0.14}], "in_r²SCAN": {"bader_charge_without_and_with_the_hole_e": [-1.26, -0.78], "correction_for_the_hole's_images_already_included_eV": 2.96}}], "agreement_of_the_functionals": {"shifts_whose_sign_they_agree_on": 5, "shifts_whose_sign_they_disagree_on": 0, "their_mean_span": "0.14 eV, or 11% of the shifts' mean size"}, "clean_face's_top_atoms'_binding_energies_in_r²SCAN_eV": ["O bonded to H and Sn, 0.0 Å deep: 536.67", "O bonded to H and 2 Sn, 0.7 Å deep: 537.29", "O bonded to 3 Sn, 1.8 Å deep: 536.32", "O bonded to 3 Sn, 2.2 Å deep: 536.01", "O bonded to 3 Sn, 3.3 Å deep: 536.24"], "structure": {"about": "In Å, with z along the outward normal. The atoms with lines are numbered, and the rest of the species and the slab's nearest atoms follow.", "cell_ang": [[11.709, 0.0, 0.0], [4.018, 10.997, 0.0], [0.0, 0.0, 27.0]], "atoms": ["Zn1 0.00 0.00 0.00", "O2 1.11 0.45 1.35", "O3 0.44 -1.82 -0.58", "O4 -1.12 0.80 -1.31", "H 1.03 1.35 1.65", "H -0.26 -2.46 -0.36", "Sn 0.74 -1.92 -2.61", "Sn -2.46 -0.04 -2.63", "Sn 0.10 1.79 -2.65", "H 2.77 0.09 0.05", "O -1.23 0.95 -3.96", "H 2.11 1.87 -0.89", "O 1.28 0.08 -2.65", "O -1.31 -1.73 -2.81", "O 0.18 -3.91 -2.50", "O -2.07 -3.24 -0.64", "O 3.24 0.59 -0.63", "O -3.67 1.62 -2.45", "O -1.04 3.48 -2.46", "O 2.81 -2.04 -2.43", "O 1.53 2.59 -1.30", "O -3.70 -1.10 -1.29", "H -3.18 -1.84 -0.88"]}, "run_times": ["the ground state of a slab in VASP, in PBEsol and then r²SCAN and then HSE06, with its answer to a field (182 atoms): 6,841 s on 16 vCPUs (AMD EPYC).", "a core hole of a slab in VASP, in PBEsol and then r²SCAN and then HSE06, 4 runs (182 atoms): 3,174 to 4,081 s each on 16 vCPUs (AMD EPYC, Intel Xeon)."]}